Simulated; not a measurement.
{"formula": "TlAuS", "space_group": "Pmma", "property": "Mössbauer parameters", "of": {"nucleus": "197Au"}, "method": {"name": "r²SCAN+rVV10", "program": "dft", "known_error": "Those of linear gold(I) were 11 to 38% too small, and those of square-planar gold(III) up to 1.9 mm/s off, most of all where the measured one is near zero."}, "notes": ["Spin–orbit coupling is left out, which can move the gradients at and beside Tl and Au. In our tests it moved some heavy elements' by next to nothing, and Bi's in Bi₂Se₃ by over half.", "The line was fitted to shifts from −1.47 to +2.45 mm/s, so one outside that range may be further off.", "The remaining notes are on the crystal's structure and ground state.", "Without spin–orbit coupling, a narrow gap in r²SCAN+rVV10 of a compound of Sb, Te, Hg or Tl can be too wide as well as too narrow."], "values": {"sites": {"Au": {"isomer_shift_mm_per_s": null, "quadrupole_splitting_mm_per_s": -5.53, "Vzz_1e21_V_per_m2": -52.1, "asymmetry": 0.05, "Vzz_axis": "towards a neighbouring S"}}}, "structure": {"cell": {"a": 6.456, "b": 4.441, "c": 5.404}, "sites": [["Tl", "2e", 0.25, 0, 0.3019], ["Au", "2b", 0, 0.5, 0], ["S", "2f", 0.25, 0.5, 0.6918]], "relaxed_in": "r²SCAN+rVV10", "starting_structure": "a calculated one, made by putting other elements into a structure from the Materials Project or the Crystallography Open Database and relaxing it with the learned potential PET-OMat"}, "ground_state": {"method": "r²SCAN+rVV10", "program": "dft", "energy_above_hull_meV_per_atom": 22, "magnetic_order": "none"}, "notes_on_the_results": {"notes": ["The parameters are for atoms at rest. Velocities are for the γ ray of 77.3 keV. The splitting has the sign of eQVzz, for the ground level's tabulated quadrupole moment Q of +547 mb (Stone, IAEA, INDC(NDS)-0833, 2021).", "At Au the isomer shift comes out as +3.06 mm/s.", "By Löwdin's projections in the DFT code, Au's d orbitals hold 9.60 electrons, and dxy + dx²−y² − (dxz + dyz)/2 − dz² is +0.23, with z along the axis of Vzz. These counts move charge from anions to cations, so they compare only between sites with like neighbours, and to about 0.03 electron. A positive imbalance makes Vzz more positive, but uneven p orbitals, which aren't counted, often outweigh it.", "The isomer shift is against a source in Pt, from the density at the nucleus by a straight line that is fitted to the measured shifts of 12 sites. It misses those by nearly a fifth of their range, so the shift isn't given as a value."]}, "run_times": {"this_property": ["r²SCAN+rVV10 single point with electric field gradients (6 atoms, 588 k-points): 17 s on 4 vCPUs (Intel Xeon).", "r²SCAN+rVV10 single point (6 atoms, 588 k-points): 25 s on 4 vCPUs (Intel Xeon).", "Together these used 2.8 vCPU-minutes."]}}